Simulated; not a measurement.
{"formula": "Sc2ZrIr2", "space_group": "P-3m1", "property": "orbital make-up of the electronic states", "method": {"name": "r²SCAN, with Löwdin's projections of the states", "program": "our DFT code", "known_error": "In our tests on 61 crystals, our DFT code and VASP agreed within 0.05 eV on a centre and 1 point on a share nine times in ten, but another choice of orbitals often changes a share by 10 to 60% of itself, and typically moves a centre by 0.1 eV, or by 0.3 for an early metal's d and 0.7 for a metal's p."}, "notes": ["Our DFT code projects the states on free atoms' orbitals, made orthogonal by Löwdin's method, and our own script averages over energy, so counts and shares are approximate.", "A shell's centre is the mean energy of the middle 80% of its filled states, over all its element's atoms, and its marks are the means around their 10% and 90% points. Its count includes its share of the bonds, so a formally empty shell has one too.", "Energies are from the Fermi level, and states are counted down to −12 eV, or −17 for Sc 3d and Zr 4d. A shell may have gaps between its marks, so its centre is a mean and needn't be a level. Weight in a distant band can pull a mark far out, and the centre too.", "Densities of states are of both spins, and are converged to about 5%, except beside narrow peaks and in dips. Those at the Fermi level are averaged over about 0.1 eV, so beside a steep edge they take in its tail.", "The rest of the states lies in shells that aren't named, such as most elements' outer s, or in no orbital, as between the atoms. Most metals' empty p shells aren't projected on, so their neighbours' counts and shares take in part of that weight.", "The d shell of Sc is wide enough to take in part of the neighbours' states, so its weight in the filled states and at the Fermi level can be too high.", "These states are calculated without spin–orbit coupling, which would split Ir 5d."], "structure": {"cell": {"a": 4.496, "c": 5.686}, "sites": [["Sc", "2d", "1/3", "2/3", 0.3467], ["Zr", "1a", 0, 0, 0], ["Ir", "2d", "1/3", "2/3", 0.8391]], "relaxed_in": "r²SCAN", "starting_structure": "a calculated one from the Alexandria database"}, "values": {"filled_shells": {"Sc 3d": {"electrons_per_atom": 1.8, "centre_eV": -2.02, "lower_mark_eV": -4.2, "upper_mark_eV": -0.3}, "Zr 4d": {"electrons_per_atom": 3.0, "centre_eV": -2.82, "lower_mark_eV": -4.8, "upper_mark_eV": -0.4}, "Ir 5d": {"electrons_per_atom": 8.1, "centre_eV": -2.97, "lower_mark_eV": -4.3, "upper_mark_eV": -1.8}}, "states_at_the_fermi_level_per_eV_per_atom": 0.53, "mean_states_per_eV_per_atom_in_ranges_from_the_fermi_level": {"−1.5 to 0 eV": 0.51, "−0.3 to 0 eV": 0.62, "0 to 0.3 eV": 0.57, "0 to 1.5 eV": 0.54}, "shares_at_the_fermi_level_percent": {"Sc 3d": 34, "Zr 4d": 26, "Ir 5d": 11, "the rest": 29}, "states_at_the_fermi_level_per_eV_per_atom_of_its_element": {"Sc 3d": 0.45, "Zr 4d": 0.69, "Ir 5d": 0.14}}, "ground_state": {"method": "r²SCAN", "program": "our DFT code", "energy_above_hull_meV_per_atom": 37, "magnetic_order": "none"}, "notes_on_the_results": {"notes": ["Within 1.5 eV of the Fermi level the density of states, per eV and atom and averaged over about 0.1 eV, is highest (1.38) at the upper end of that range. Within 1.5 eV of the Fermi level it is lowest (0.17) at the lower end of that range."]}, "run_times": {"this_property": ["Our DFT code, r²SCAN single point with density of states (5 atoms, 486 k-points, 3,468-point k-mesh for the density of states): 28 s on 4 vCPUs (AMD EPYC)."]}}